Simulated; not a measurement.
{"formula": "EuPt4In", "space_group": "F-43m", "property": "plasma frequency and Fermi velocity", "method": {"name": "r²SCAN", "program": "The DFT code and BoltzTraP2 26.3.1", "known_error": "In our tests on 28 metals, its plasma frequencies missed the measured ones by 13% in the median and were mostly too high, most of all in the magnets Fe and FeSn, at 1.7 and 2.6 times the measured."}, "notes": ["BoltzTraP2 interpolated the bands from 72 irreducible k-points. The sums over the Fermi surface are at 300 K, without spin–orbit coupling. The plasma frequency is Drude's, unscreened. All electrons are taken to have one mean free path λ, which isn't calculated. Correlations that make electrons heavier are left out.", "These are the figures of the magnetic order that is given, and can change much with that order.", "The remaining notes are on the crystal's structure and ground state.", "r²SCAN puts Eu's filled 4f levels too high, which narrows the gap of a compound of divalent Eu or closes it, and its volume can be 5% too small. It also binds trivalent Eu too weakly, by about 0.6 eV for each Eu atom beyond its usual error, in our test against measurement.", "r²SCAN can choose the wrong magnetic order in a metal."], "caution": "The crystal's structure or ground state is in some doubt; see the notes after the results.", "structure": {"cell": {"a": 7.64}, "sites": [["Eu", "4a", 0, 0, 0], ["Pt", "16e", 0.6244, 0.6244, 0.6244], ["In", "4c", 0.25, 0.25, 0.25]], "relaxed_in": "r²SCAN", "starting_structure": "a calculated one from the Materials Project"}, "values": {"plasma_frequency_eV": 3.49, "rms_fermi_velocity_1e5_m_per_s": 4.04, "resistivity_times_mean_free_path_1e-16_ohm_m2": 17.7, "spin_polarisation_of_current_percent": -3}, "ground_state": {"method": "r²SCAN", "program": "dft", "energy_above_hull_meV_per_atom": 13, "magnetic_order": "ferromagnetic"}, "notes_on_the_results": {"notes": ["The mean plasma frequency is 2.43 eV for the majority spin and 2.50 eV for the minority spin, which add in squares. In these sums the two spins have 0.39 and 0.14 states per eV and atom, with root-mean-square velocities of 3.27 and 5.69 × 10⁵ m/s. With one relaxation time, the current's spin polarisation is 3%, in favour of the minority spin.", "The remaining notes are on the crystal's structure and ground state.", "Spin–orbit coupling takes the ground state's density of states at the Fermi level from 0.58 to 0.85 per eV per atom. So large a change may come from a sharp peak, and is then unreliable."]}, "run_times": {"this_property": ["r²SCAN single point with band energies, 2 runs (6 atoms, 1,024 k-points, spin-polarised): 40 s (bands at 35 k-points) and 50 s (bands at 72 k-points) on 4 vCPUs (Intel Xeon).", "r²SCAN single point with band energies (6 atoms, 1,024 k-points, bands at 320 k-points, spin-polarised): 23 s on 16 vCPUs (AMD EPYC).", "BoltzTraP2, band interpolation and Boltzmann transport, 2 runs (6 atoms, 16 bands): 15 s (35 irreducible k-points) and 19 s (72 irreducible k-points) on 4 vCPUs (AMD EPYC).", "Together these used 14 vCPU-minutes."]}}